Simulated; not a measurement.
{"material": "amorphous Si₁O₁.₇₁N₀.₁₉ on 4H-SiC", "family": "amorphous insulators on GaN and silicon carbide", "design": {"channel": "4H-SiC", "host": "Si", "guest": "Si", "share": 0.5, "nitrogen": 0.1}, "what": "one periodic stack of amorphous Si₁O₁.₇₁N₀.₁₉ and 4H-SiC(0001), with two interfaces", "formula": "C120H24N8O76Si158", "method": "Quenched from the melt with the learned potential PET-MAD, and partly relaxed in r²SCAN with the channel's inner planes held. The barriers use this stack's line-up, HSE06 edges for the channel, and dielectric-dependent PBE0 edges for the vibrating glass. The channel is two mirrored halves, whose backs are capped with hydrogen and face each other across a gap.", "check_against_measurements": {"summary": "Barriers for holes were compared with 18 photoemission values from three groups, mostly of simple oxides on GaN. A change of insulator within one group's values was 0.63 eV off, against 1.03 eV for predicting no change, but among the metal oxides alone it was hardly better than predicting no change. Barriers for electrons failed the same check (1.6 eV off, no better than no change), and oxynitrides, the interface's own dipole and the other properties are unchecked.", "properties": {"barrier for holes": {"bar": "missed, with an error in a change of 0.63 eV, where 0.5 was allowed and predicting no change gives 1.03", "least_change_taken_as_resolved": "0.65 eV"}}, "failed": {"barrier for electrons": "an error in a change of 1.63 eV, against a bar of 0.50 and 1.60 for predicting no change"}}, "known_limit": "Against 12 measured cases on GaN and SiC, ten of this method's conduction edges were within about 0.8 eV, as often high as low. MgO's was about 3 eV too low, and that of an oxide of Al and Ti 1.5 eV too high. So a change in the barrier for electrons between insulators was no better than predicting none.", "caveats": ["By our own rule, a cell is partly crystallised if its cations' strongest Bragg peak is over half a perfect crystal's. Glassy ones have 0.15 to 0.4 of it, and some lie between.", "The hybrid's gaps of these glasses can miss those of real films by about 2 eV either way. Silica's is 9.9 eV against a measured 8.9 (Afanas'ev and Stesmans, 2000), and MgO's barriers on GaN are 2.3 eV for holes and 0.1 for electrons, against a measured 1.2 and 2.8 (Supardan and colleagues, 2019)."], "against_photoemission": "This very pair wasn't compared. In the check's SiO₂ on 4H-SiC, the insulator's conduction edge over the channel's valence edge is 0.13 eV above one group's measured value, and the barrier for holes is 0.88 eV above one group's measured value. Nitrogen moves the valence edge, and this design may miss by another amount.", "quench_ps": 13.8, "partly_crystallised": false, "strongest_bragg_peak_of_the_cations": 0.256, "barriers_ev": {"electrons": 2.646, "holes": 2.763}, "r2scan_gap_at_one_k_point_ev": 2.969, "largest_force_left_ev_angstrom": 0.069, "structure_from_learned_potential": {"lattice_angstrom": [[9.228, 5.328, 0.0], [-9.228, 5.328, 0.0], [0.0, 0.0, 46.578]], "sites_fractional": [["Si", 0.9957, 0.5041, 0.589], ["Si", 0.1638, 0.8306, 0.5856], ["Si", 0.0076, 0.0014, 0.59], ["Si", 0.1645, 0.3336, 0.5894], ["Si", 0.3331, 0.6691, 0.5879], ["Si", 0.3391, 0.1688, 0.5875], ["Si", 0.4925, 0.499, 0.5855], ["Si", 0.6675, 0.8346, 0.5899], ["Si", 0.4923, 0.0007, 0.5893], ["Si", 0.6636, 0.3477, 0.588], ["Si", 0.8332, 0.6758, 0.5863], ["Si", 0.8298, 0.1761, 0.5905], ["C", 0.165, 0.6645, 0.5742], ["C", 0.3307, 0.9998, 0.5736], ["C", 0.1693, 0.1694, 0.576], ["C", 0.3274, 0.5004, 0.5744], ["C", 0.5022, 0.8379, 0.5761], ["C", 0.4975, 0.3359, 0.5728], ["C", 0.6624, 0.6685, 0.5742], ["C", 0.8365, 0.006, 0.5783], ["C", 0.6618, 0.1723, 0.5768], ["C", 0.8332, 0.5068, 0.5743], ["C", 0.0002, 0.8379, 0.5731], ["C", 0.998, 0.3365, 0.5761], ["Si", 0.1661, 0.6655, 0.534], ["Si", 0.3331, 0.0001, 0.5338], ["Si", 0.1669, 0.1668, 0.5348], ["Si", 0.3315, 0.4997, 0.534], ["Si", 0.5007, 0.8344, 0.5348], ["Si", 0.4997, 0.3333, 0.5333], ["Si", 0.6659, 0.6672, 0.5339], ["Si", 0.8342, 0.0014, 0.5356], ["Si", 0.6657, 0.1677, 0.5351], ["Si", 0.8335, 0.5011, 0.534], ["Si", 0.0, 0.8345, 0.5335], ["Si", 0.9997, 0.3339, 0.5349], ["C", 0.1667, 0.5, 0.5209], ["C", 0.3333, 0.8333, 0.5209], ["C", 0.1667, 1.0, 0.5209], ["C", 0.3333, 0.3333, 0.5209], ["C", 0.5, 0.6667, 0.5209], ["C", 0.5, 0.1667, 0.5209], ["C", 0.6667, 0.5, 0.5209], ["C", 0.8333, 0.8333, 0.5209], ["C", 0.6667, 1.0, 0.5209], ["C", 0.8333, 0.3333, 0.5209], ["C", 0.0, 0.6667, 0.5209], ["C", 0.0, 0.1667, 0.5209], ["Si", 0.1667, 0.5, 0.4802], ["Si", 0.3333, 0.8333, 0.4802], ["Si", 0.1667, 1.0, 0.4802], ["Si", 0.3333, 0.3333, 0.4802], ["Si", 0.5, 0.6667, 0.4802], ["Si", 0.5, 0.1667, 0.4802], ["Si", 0.6667, 0.5, 0.4802], ["Si", 0.8333, 0.8333, 0.4802], ["Si", 0.6667, 1.0, 0.4802], ["Si", 0.8333, 0.3333, 0.4802], ["Si", 0.0, 0.6667, 0.4802], ["Si", 0.0, 0.1667, 0.4802], ["C", 0.1667, 0.6667, 0.4667], ["C", 0.3333, 0.0, 0.4667], ["C", 0.1667, 0.1667, 0.4667], ["C", 0.3333, 0.5, 0.4667], ["C", 0.5, 0.8333, 0.4667], ["C", 0.5, 0.3333, 0.4667], ["C", 0.6667, 0.6667, 0.4667], ["C", 0.8333, 0.0, 0.4667], ["C", 0.6667, 0.1667, 0.4667], ["C", 0.8333, 0.5, 0.4667], ["C", 0.0, 0.8333, 0.4667], ["C", 0.0, 0.3333, 0.4667], ["Si", 0.1667, 0.6667, 0.4262], ["Si", 0.3333, 0.0, 0.4262], ["Si", 0.1667, 0.1667, 0.4262], ["Si", 0.3333, 0.5, 0.4262], ["Si", 0.5, 0.8333, 0.4262], ["Si", 0.5, 0.3333, 0.4262], ["Si", 0.6667, 0.6667, 0.4262], ["Si", 0.8333, 0.0, 0.4262], ["Si", 0.6667, 0.1667, 0.4262], ["Si", 0.8333, 0.5, 0.4262], ["Si", 0.0, 0.8333, 0.4262], ["Si", 0.0, 0.3333, 0.4262], ["C", 1.0, 0.5, 0.4128], ["C", 0.1667, 0.8333, 0.4128], ["C", 0.0, 0.0, 0.4128], ["C", 0.1667, 0.3333, 0.4128], ["C", 0.3333, 0.6667, 0.4128], ["C", 0.3333, 0.1667, 0.4128], ["C", 0.5, 0.5, 0.4128], ["C", 0.6667, 0.8333, 0.4128], ["C", 0.5, 1.0, 0.4128], ["C", 0.6667, 0.3333, 0.4128], ["C", 0.8333, 0.6667, 0.4128], ["C", 0.8333, 0.1667, 0.4128], ["Si", 1.0, 0.5, 0.3721], ["Si", 0.1667, 0.8333, 0.3721], ["Si", 0.0, 0.0, 0.3721], ["Si", 0.1667, 0.3333, 0.3721], ["Si", 0.3333, 0.6667, 0.3721], ["Si", 0.3333, 0.1667, 0.3721], ["Si", 0.5, 0.5, 0.3721], ["Si", 0.6667, 0.8333, 0.3721], ["Si", 0.5, 1.0, 0.3721], ["Si", 0.6667, 0.3333, 0.3721], ["Si", 0.8333, 0.6667, 0.3721], ["Si", 0.8333, 0.1667, 0.3721], ["C", 0.1667, 0.6667, 0.3586], ["C", 0.3333, 0.0, 0.3586], ["C", 0.1667, 0.1667, 0.3586], ["C", 0.3333, 0.5, 0.3586], ["C", 0.5, 0.8333, 0.3586], ["C", 0.5, 0.3333, 0.3586], ["C", 0.6667, 0.6667, 0.3586], ["C", 0.8333, 0.0, 0.3586], ["C", 0.6667, 0.1667, 0.3586], ["C", 0.8333, 0.5, 0.3586], ["C", 0.0, 0.8333, 0.3586], ["C", 0.0, 0.3333, 0.3586], ["H", 0.1667, 0.6667, 0.3356], ["H", 0.3333, 0.0, 0.3356], ["H", 0.1667, 0.1667, 0.3356], ["H", 0.3333, 0.5, 0.3356], ["H", 0.5, 0.8333, 0.3356], ["H", 0.5, 0.3333, 0.3356], ["H", 0.6667, 0.6667, 0.3356], ["H", 0.8333, 0.0, 0.3356], ["H", 0.6667, 0.1667, 0.3356], ["H", 0.8333, 0.5, 0.3356], ["H", 0.0, 0.8333, 0.3356], ["H", 0.0, 0.3333, 0.3356], ["Si", 0.0042, 0.4989, 0.9993], ["Si", 0.1758, 0.8396, 0.0009], ["Si", 0.0011, 0.9982, 0.0001], ["Si", 0.1681, 0.3343, 0.0002], ["Si", 0.3387, 0.6704, 0.9995], ["Si", 0.3315, 0.172, 0.0013], ["Si", 0.4968, 0.4978, 0.9988], ["Si", 0.6718, 0.8406, 0.9993], ["Si", 0.5045, 0.0027, 0.0011], ["Si", 0.6581, 0.3268, 0.9992], ["Si", 0.8418, 0.6702, 0.9987], ["Si", 0.8406, 0.1712, 0.0014], ["C", 0.1695, 0.6684, 0.0126], ["C", 0.339, 0.0071, 0.0139], ["C", 0.1639, 0.1663, 0.0141], ["C", 0.3348, 0.5022, 0.0133], ["C", 0.5034, 0.8357, 0.0135], ["C", 0.4998, 0.336, 0.0143], ["C", 0.6691, 0.6681, 0.0106], ["C", 0.8368, 0.002, 0.0138], ["C", 0.6708, 0.1686, 0.0137], ["C", 0.8325, 0.4976, 0.0109], ["C", 0.0049, 0.8344, 0.0139], ["C", 0.0049, 0.3367, 0.0147], ["Si", 0.167, 0.6665, 0.0538], ["Si", 0.3343, 0.0015, 0.0544], ["Si", 0.1657, 0.1665, 0.0544], ["Si", 0.3335, 0.5003, 0.0539], ["Si", 0.5007, 0.8336, 0.0541], ["Si", 0.5001, 0.334, 0.0543], ["Si", 0.6669, 0.6667, 0.053], ["Si", 0.8339, 0.0003, 0.0542], ["Si", 0.6674, 0.1672, 0.0542], ["Si", 0.833, 0.4994, 0.0531], ["Si", 0.0008, 0.8335, 0.0542], ["Si", 0.0013, 0.3341, 0.0546], ["C", 0.1667, 0.5, 0.0675], ["C", 0.3333, 0.8333, 0.0675], ["C", 0.1667, 1.0, 0.0675], ["C", 0.3333, 0.3333, 0.0675], ["C", 0.5, 0.6667, 0.0675], ["C", 0.5, 0.1667, 0.0675], ["C", 0.6667, 0.5, 0.0675], ["C", 0.8333, 0.8333, 0.0675], ["C", 0.6667, 1.0, 0.0675], ["C", 0.8333, 0.3333, 0.0675], ["C", 0.0, 0.6667, 0.0675], ["C", 0.0, 0.1667, 0.0675], ["Si", 0.1667, 0.5, 0.1081], ["Si", 0.3333, 0.8333, 0.1081], ["Si", 0.1667, 1.0, 0.1081], ["Si", 0.3333, 0.3333, 0.1081], ["Si", 0.5, 0.6667, 0.1081], ["Si", 0.5, 0.1667, 0.1081], ["Si", 0.6667, 0.5, 0.1081], ["Si", 0.8333, 0.8333, 0.1081], ["Si", 0.6667, 1.0, 0.1081], ["Si", 0.8333, 0.3333, 0.1081], ["Si", 0.0, 0.6667, 0.1081], ["Si", 0.0, 0.1667, 0.1081], ["C", 0.1667, 0.6667, 0.1217], ["C", 0.3333, 0.0, 0.1217], ["C", 0.1667, 0.1667, 0.1217], ["C", 0.3333, 0.5, 0.1217], ["C", 0.5, 0.8333, 0.1217], ["C", 0.5, 0.3333, 0.1217], ["C", 0.6667, 0.6667, 0.1217], ["C", 0.8333, 0.0, 0.1217], ["C", 0.6667, 0.1667, 0.1217], ["C", 0.8333, 0.5, 0.1217], ["C", 0.0, 0.8333, 0.1217], ["C", 0.0, 0.3333, 0.1217], ["Si", 0.1667, 0.6667, 0.1622], ["Si", 0.3333, 0.0, 0.1622], ["Si", 0.1667, 0.1667, 0.1622], ["Si", 0.3333, 0.5, 0.1622], ["Si", 0.5, 0.8333, 0.1622], ["Si", 0.5, 0.3333, 0.1622], ["Si", 0.6667, 0.6667, 0.1622], ["Si", 0.8333, 0.0, 0.1622], ["Si", 0.6667, 0.1667, 0.1622], ["Si", 0.8333, 0.5, 0.1622], ["Si", 0.0, 0.8333, 0.1622], ["Si", 0.0, 0.3333, 0.1622], ["C", 1.0, 0.5, 0.1756], ["C", 0.1667, 0.8333, 0.1756], ["C", 0.0, 0.0, 0.1756], ["C", 0.1667, 0.3333, 0.1756], ["C", 0.3333, 0.6667, 0.1756], ["C", 0.3333, 0.1667, 0.1756], ["C", 0.5, 0.5, 0.1756], ["C", 0.6667, 0.8333, 0.1756], ["C", 0.5, 1.0, 0.1756], ["C", 0.6667, 0.3333, 0.1756], ["C", 0.8333, 0.6667, 0.1756], ["C", 0.8333, 0.1667, 0.1756], ["Si", 1.0, 0.5, 0.2162], ["Si", 0.1667, 0.8333, 0.2162], ["Si", 0.0, 0.0, 0.2162], ["Si", 0.1667, 0.3333, 0.2162], ["Si", 0.3333, 0.6667, 0.2162], ["Si", 0.3333, 0.1667, 0.2162], ["Si", 0.5, 0.5, 0.2162], ["Si", 0.6667, 0.8333, 0.2162], ["Si", 0.5, 1.0, 0.2162], ["Si", 0.6667, 0.3333, 0.2162], ["Si", 0.8333, 0.6667, 0.2162], ["Si", 0.8333, 0.1667, 0.2162], ["C", 0.1667, 0.6667, 0.2298], ["C", 0.3333, 0.0, 0.2298], ["C", 0.1667, 0.1667, 0.2298], ["C", 0.3333, 0.5, 0.2298], ["C", 0.5, 0.8333, 0.2298], ["C", 0.5, 0.3333, 0.2298], ["C", 0.6667, 0.6667, 0.2298], ["C", 0.8333, 0.0, 0.2298], ["C", 0.6667, 0.1667, 0.2298], ["C", 0.8333, 0.5, 0.2298], ["C", 0.0, 0.8333, 0.2298], ["C", 0.0, 0.3333, 0.2298], ["H", 0.1667, 0.6667, 0.2527], ["H", 0.3333, 0.0, 0.2527], ["H", 0.1667, 0.1667, 0.2527], ["H", 0.3333, 0.5, 0.2527], ["H", 0.5, 0.8333, 0.2527], ["H", 0.5, 0.3333, 0.2527], ["H", 0.6667, 0.6667, 0.2527], ["H", 0.8333, 0.0, 0.2527], ["H", 0.6667, 0.1667, 0.2527], ["H", 0.8333, 0.5, 0.2527], ["H", 0.0, 0.8333, 0.2527], ["H", 0.0, 0.3333, 0.2527], ["N", 0.1508, 0.8127, 0.6213], ["Si", 0.7587, 0.7573, 0.645], ["O", 0.2809, 0.7794, 0.9201], ["O", 0.0734, 0.3512, 0.8277], ["O", 0.7393, 0.1979, 0.7339], ["O", 0.9592, 0.9126, 0.8449], ["O", 0.766, 0.2029, 0.8741], ["O", 0.0033, 0.7531, 0.6635], ["O", 0.01, 0.3489, 0.6667], ["O", 0.7974, 0.0338, 0.9136], ["O", 0.5117, 0.9371, 0.7262], ["O", 0.809, 0.8106, 0.9227], ["O", 0.5565, 0.0499, 0.7836], ["Si", 0.3204, 0.3264, 0.9492], ["O", 0.4849, 0.5159, 0.8713], ["Si", 0.3455, 0.4496, 0.8931], ["O", 0.74, 0.9924, 0.7573], ["O", 0.4656, 0.9941, 0.6241], ["Si", 0.0806, 0.2014, 0.713], ["O", 0.8247, 0.2088, 0.6252], ["O", 0.3383, 0.5548, 0.9174], ["Si", 0.3794, 0.7103, 0.9306], ["O", 0.2063, 0.4207, 0.8741], ["O", 0.6592, 0.3913, 0.6219], ["Si", 0.1593, 0.3512, 0.6587], ["Si", 0.1903, 0.4922, 0.8448], ["Si", 0.5732, 0.4533, 0.6422], ["O", 0.6725, 0.7226, 0.8369], ["O", 0.4729, 0.4811, 0.6202], ["O", 0.0806, 0.8712, 0.9232], ["O", 0.6178, 0.3317, 0.716], ["Si", 0.0848, 0.9206, 0.8663], ["Si", 0.673, 0.2086, 0.797], ["O", 0.1817, 0.6669, 0.7492], ["Si", 0.2509, 0.3263, 0.7634], ["O", 0.7705, 0.3498, 0.6696], ["O", 0.2155, 0.234, 0.7337], ["Si", 0.8201, 0.8692, 0.7062], ["O", 0.963, 0.6862, 0.7699], ["Si", 0.0982, 0.9045, 0.6444], ["N", 0.3847, 0.0721, 0.9241], ["Si", 0.3236, 0.6481, 0.7513], ["O", 0.8677, 0.1921, 0.9667], ["Si", 0.9624, 0.6053, 0.8528], ["O", 0.2917, 0.4942, 0.7631], ["O", 0.0049, 0.2834, 0.7311], ["Si", 0.8452, 0.1293, 0.7357], ["Si", 0.8376, 0.7758, 0.8252], ["O", 0.8445, 0.8194, 0.7914], ["Si", 0.8858, 0.3487, 0.647], ["N", 0.2332, 0.0633, 0.8737], ["Si", 0.8036, 0.1844, 0.9069], ["O", 0.3574, 0.6846, 0.9649], ["O", 0.8742, 0.6908, 0.9639], ["Si", 0.7285, 0.3415, 0.7408], ["O", 0.4628, 0.8006, 0.6718], ["O", 0.3042, 0.5036, 0.6655], ["O", 0.5433, 0.8111, 0.9187], ["O", 0.4562, 0.7766, 0.7701], ["Si", 0.2425, 0.8993, 0.9329], ["O", 0.0151, 0.4774, 0.9644], ["O", 0.8314, 0.2159, 0.7958], ["O", 0.0328, 0.9899, 0.6253], ["Si", 0.6071, 0.2845, 0.6828], ["Si", 0.4009, 0.0713, 0.6456], ["O", 0.0234, 0.4721, 0.7842], ["Si", 0.5007, 0.8075, 0.7056], ["O", 0.359, 0.5754, 0.8309], ["O", 0.6867, 0.8667, 0.9648], ["N", 0.9768, 0.5065, 0.6265], ["O", 0.676, 0.1889, 0.9239], ["O", 0.6494, 0.8069, 0.7083], ["Si", 0.6851, 0.29, 0.8627], ["O", 0.0384, 0.7534, 0.8725], ["O", 0.8195, 0.4603, 0.865], ["Si", 0.5668, 0.4281, 0.7834], ["O", 0.9642, 0.312, 0.9176], ["Si", 0.0151, 0.5753, 0.7596], ["O", 0.3712, 0.1716, 0.622], ["O", 0.3748, 0.6563, 0.7185], ["O", 0.3167, 0.1897, 0.9666], ["O", 0.6665, 0.578, 0.7653], ["Si", 0.567, 0.9434, 0.7599], ["Si", 0.0098, 0.3307, 0.9512], ["O", 0.6106, 0.2897, 0.9652], ["O", 0.2029, 0.8578, 0.9666], ["O", 0.1582, 0.3192, 0.6245], ["O", 0.3982, 0.3298, 0.7736], ["O", 0.8571, 0.785, 0.7312], ["Si", 0.5128, 0.5724, 0.8381], ["O", 0.836, 0.7052, 0.6206], ["Si", 0.9419, 0.836, 0.9436], ["O", 0.6403, 0.238, 0.8294], ["Si", 0.0702, 0.6684, 0.6446], ["O", 0.6788, 0.8248, 0.6253], ["O", 0.5168, 0.1183, 0.6719], ["O", 0.9922, 0.9764, 0.9649], ["Si", 0.3709, 0.172, 0.8955], ["O", 0.6557, 0.6037, 0.6599], ["O", 0.2456, 0.0039, 0.6624], ["O", 0.5061, 0.3422, 0.6683], ["Si", 0.3279, 0.6612, 0.657], ["O", 0.8485, 0.863, 0.6715], ["N", 0.1655, 0.3299, 0.962], ["Si", 0.7074, 0.8813, 0.9301], ["O", 0.5103, 0.0087, 0.9659], ["O", 0.1048, 0.5858, 0.8471], ["Si", 0.5421, 0.1435, 0.9446], ["O", 0.1822, 0.6601, 0.6666], ["O", 0.3393, 0.6717, 0.6225], ["Si", 0.8317, 0.7186, 0.7636], ["O", 0.0975, 0.251, 0.7815], ["N", 0.9133, 0.0481, 0.7135], ["O", 0.1523, 0.2325, 0.6811], ["N", 0.6615, 0.3355, 0.7755], ["O", 0.8893, 0.6539, 0.8271], ["O", 0.8903, 0.4779, 0.7362], ["N", 0.3415, 0.3091, 0.9124], ["Si", 0.0065, 0.3214, 0.7962], ["O", 0.5354, 0.2555, 0.8795], ["O", 0.5437, 0.4689, 0.8164], ["O", 0.4638, 0.4692, 0.964]]}, "structure_after_r2scan": {"lattice_angstrom": [[9.228, 5.328, 0.0], [-9.228, 5.328, 0.0], [0.0, 0.0, 46.578]], "sites_fractional": [["Si", 0.9953, 0.5018, 0.589], ["Si", 0.1637, 0.8285, 0.5857], ["Si", 0.0069, 0.9989, 0.59], ["Si", 0.1637, 0.3306, 0.5895], ["Si", 0.3326, 0.6664, 0.588], ["Si", 0.3389, 0.1668, 0.5875], ["Si", 0.4922, 0.4964, 0.5858], ["Si", 0.6669, 0.8321, 0.59], ["Si", 0.492, 0.9984, 0.5892], ["Si", 0.6631, 0.3446, 0.5879], ["Si", 0.8324, 0.673, 0.5863], ["Si", 0.8294, 0.1737, 0.5905], ["C", 0.165, 0.6626, 0.5743], ["C", 0.3302, 0.9978, 0.5737], ["C", 0.1688, 0.1671, 0.5761], ["C", 0.3272, 0.4982, 0.5746], ["C", 0.5015, 0.8355, 0.5763], ["C", 0.4973, 0.3339, 0.5728], ["C", 0.6619, 0.6662, 0.5743], ["C", 0.8358, 0.004, 0.5786], ["C", 0.6614, 0.1698, 0.5768], ["C", 0.8328, 0.5045, 0.5744], ["C", 0.9996, 0.8355, 0.5732], ["C", 0.9978, 0.3343, 0.5761], ["Si", 0.166, 0.6651, 0.5341], ["Si", 0.3329, 0.9998, 0.5339], ["Si", 0.167, 0.1664, 0.5348], ["Si", 0.3315, 0.4993, 0.5342], ["Si", 0.5007, 0.834, 0.5349], ["Si", 0.4996, 0.3331, 0.5334], ["Si", 0.6656, 0.6667, 0.534], ["Si", 0.8342, 0.0011, 0.5357], ["Si", 0.6654, 0.1673, 0.5351], ["Si", 0.8334, 0.5008, 0.5341], ["Si", 0.0, 0.8343, 0.5337], ["Si", 0.9998, 0.3338, 0.535], ["C", 0.1667, 0.5, 0.5209], ["C", 0.3333, 0.8333, 0.5209], ["C", 0.1667, 1.0, 0.5209], ["C", 0.3333, 0.3333, 0.5209], ["C", 0.5, 0.6667, 0.5209], ["C", 0.5, 0.1667, 0.5209], ["C", 0.6667, 0.5, 0.5209], ["C", 0.8333, 0.8333, 0.5209], ["C", 0.6667, 1.0, 0.5209], ["C", 0.8333, 0.3333, 0.5209], ["C", 0.0, 0.6667, 0.5209], ["C", 0.0, 0.1667, 0.5209], ["Si", 0.1667, 0.5, 0.4802], ["Si", 0.3333, 0.8333, 0.4802], ["Si", 0.1667, 1.0, 0.4802], ["Si", 0.3333, 0.3333, 0.4802], ["Si", 0.5, 0.6667, 0.4802], ["Si", 0.5, 0.1667, 0.4802], ["Si", 0.6667, 0.5, 0.4802], ["Si", 0.8333, 0.8333, 0.4802], ["Si", 0.6667, 1.0, 0.4802], ["Si", 0.8333, 0.3333, 0.4802], ["Si", 0.0, 0.6667, 0.4802], ["Si", 0.0, 0.1667, 0.4802], ["C", 0.1667, 0.6667, 0.4667], ["C", 0.3333, 0.0, 0.4667], ["C", 0.1667, 0.1667, 0.4667], ["C", 0.3333, 0.5, 0.4667], ["C", 0.5, 0.8333, 0.4667], ["C", 0.5, 0.3333, 0.4667], ["C", 0.6667, 0.6667, 0.4667], ["C", 0.8333, 0.0, 0.4667], ["C", 0.6667, 0.1667, 0.4667], ["C", 0.8333, 0.5, 0.4667], ["C", 0.0, 0.8333, 0.4667], ["C", 0.0, 0.3333, 0.4667], ["Si", 0.1667, 0.6667, 0.4262], ["Si", 0.3333, 0.0, 0.4262], ["Si", 0.1667, 0.1667, 0.4262], ["Si", 0.3333, 0.5, 0.4262], ["Si", 0.5, 0.8333, 0.4262], ["Si", 0.5, 0.3333, 0.4262], ["Si", 0.6667, 0.6667, 0.4262], ["Si", 0.8333, 0.0, 0.4262], ["Si", 0.6667, 0.1667, 0.4262], ["Si", 0.8333, 0.5, 0.4262], ["Si", 0.0, 0.8333, 0.4262], ["Si", 0.0, 0.3333, 0.4262], ["C", 1.0, 0.5, 0.4128], ["C", 0.1667, 0.8333, 0.4128], ["C", 0.0, 0.0, 0.4128], ["C", 0.1667, 0.3333, 0.4128], ["C", 0.3333, 0.6667, 0.4128], ["C", 0.3333, 0.1667, 0.4128], ["C", 0.5, 0.5, 0.4128], ["C", 0.6667, 0.8333, 0.4128], ["C", 0.5, 1.0, 0.4128], ["C", 0.6667, 0.3333, 0.4128], ["C", 0.8333, 0.6667, 0.4128], ["C", 0.8333, 0.1667, 0.4128], ["Si", 1.0, 0.5, 0.3721], ["Si", 0.1667, 0.8333, 0.3721], ["Si", 0.0, 0.0, 0.3721], ["Si", 0.1667, 0.3333, 0.3721], ["Si", 0.3333, 0.6667, 0.3721], ["Si", 0.3333, 0.1667, 0.3721], ["Si", 0.5, 0.5, 0.3721], ["Si", 0.6667, 0.8333, 0.3721], ["Si", 0.5, 1.0, 0.3721], ["Si", 0.6667, 0.3333, 0.3721], ["Si", 0.8333, 0.6667, 0.3721], ["Si", 0.8333, 0.1667, 0.3721], ["C", 0.1667, 0.6667, 0.3586], ["C", 0.3333, 0.0, 0.3586], ["C", 0.1667, 0.1667, 0.3586], ["C", 0.3333, 0.5, 0.3586], ["C", 0.5, 0.8333, 0.3586], ["C", 0.5, 0.3333, 0.3586], ["C", 0.6667, 0.6667, 0.3586], ["C", 0.8333, 0.0, 0.3586], ["C", 0.6667, 0.1667, 0.3586], ["C", 0.8333, 0.5, 0.3586], ["C", 0.0, 0.8333, 0.3586], ["C", 0.0, 0.3333, 0.3586], ["H", 0.1667, 0.6667, 0.3356], ["H", 0.3333, 0.0, 0.3356], ["H", 0.1667, 0.1667, 0.3356], ["H", 0.3333, 0.5, 0.3356], ["H", 0.5, 0.8333, 0.3356], ["H", 0.5, 0.3333, 0.3356], ["H", 0.6667, 0.6667, 0.3356], ["H", 0.8333, 0.0, 0.3356], ["H", 0.6667, 0.1667, 0.3356], ["H", 0.8333, 0.5, 0.3356], ["H", 0.0, 0.8333, 0.3356], ["H", 0.0, 0.3333, 0.3356], ["Si", 0.0031, 0.4963, 0.9993], ["Si", 0.1746, 0.8367, 0.0009], ["Si", 0.9998, 0.995, 0.0001], ["Si", 0.1671, 0.3316, 0.0003], ["Si", 0.3377, 0.6676, 0.9996], ["Si", 0.3306, 0.1687, 0.0014], ["Si", 0.4955, 0.4948, 0.9988], ["Si", 0.6707, 0.8377, 0.9995], ["Si", 0.5035, 0.9999, 0.0013], ["Si", 0.6568, 0.3239, 0.9993], ["Si", 0.8408, 0.6674, 0.9988], ["Si", 0.8392, 0.1685, 0.0015], ["C", 0.1687, 0.6659, 0.0126], ["C", 0.3379, 0.0041, 0.014], ["C", 0.163, 0.1636, 0.0141], ["C", 0.3339, 0.5, 0.0133], ["C", 0.5025, 0.833, 0.0135], ["C", 0.499, 0.3336, 0.0143], ["C", 0.6682, 0.6655, 0.0106], ["C", 0.836, 0.9997, 0.0138], ["C", 0.67, 0.1662, 0.0138], ["C", 0.8316, 0.495, 0.0108], ["C", 0.0041, 0.8319, 0.0139], ["C", 0.0037, 0.3342, 0.0148], ["Si", 0.1668, 0.666, 0.0536], ["Si", 0.3342, 0.0012, 0.0543], ["Si", 0.1653, 0.1659, 0.0543], ["Si", 0.3332, 0.5, 0.0538], ["Si", 0.5005, 0.8332, 0.054], ["Si", 0.4999, 0.3337, 0.0542], ["Si", 0.6666, 0.6661, 0.0529], ["Si", 0.8339, 0.0, 0.0541], ["Si", 0.6673, 0.1668, 0.0542], ["Si", 0.8327, 0.4988, 0.0531], ["Si", 0.0008, 0.8332, 0.0541], ["Si", 0.0012, 0.3337, 0.0545], ["C", 0.1667, 0.5, 0.0675], ["C", 0.3333, 0.8333, 0.0675], ["C", 0.1667, 1.0, 0.0675], ["C", 0.3333, 0.3333, 0.0675], ["C", 0.5, 0.6667, 0.0675], ["C", 0.5, 0.1667, 0.0675], ["C", 0.6667, 0.5, 0.0675], ["C", 0.8333, 0.8333, 0.0675], ["C", 0.6667, 1.0, 0.0675], ["C", 0.8333, 0.3333, 0.0675], ["C", 0.0, 0.6667, 0.0675], ["C", 0.0, 0.1667, 0.0675], ["Si", 0.1667, 0.5, 0.1081], ["Si", 0.3333, 0.8333, 0.1081], ["Si", 0.1667, 1.0, 0.1081], ["Si", 0.3333, 0.3333, 0.1081], ["Si", 0.5, 0.6667, 0.1081], ["Si", 0.5, 0.1667, 0.1081], ["Si", 0.6667, 0.5, 0.1081], ["Si", 0.8333, 0.8333, 0.1081], ["Si", 0.6667, 1.0, 0.1081], ["Si", 0.8333, 0.3333, 0.1081], ["Si", 0.0, 0.6667, 0.1081], ["Si", 0.0, 0.1667, 0.1081], ["C", 0.1667, 0.6667, 0.1217], ["C", 0.3333, 0.0, 0.1217], ["C", 0.1667, 0.1667, 0.1217], ["C", 0.3333, 0.5, 0.1217], ["C", 0.5, 0.8333, 0.1217], ["C", 0.5, 0.3333, 0.1217], ["C", 0.6667, 0.6667, 0.1217], ["C", 0.8333, 0.0, 0.1217], ["C", 0.6667, 0.1667, 0.1217], ["C", 0.8333, 0.5, 0.1217], ["C", 0.0, 0.8333, 0.1217], ["C", 0.0, 0.3333, 0.1217], ["Si", 0.1667, 0.6667, 0.1622], ["Si", 0.3333, 0.0, 0.1622], ["Si", 0.1667, 0.1667, 0.1622], ["Si", 0.3333, 0.5, 0.1622], ["Si", 0.5, 0.8333, 0.1622], ["Si", 0.5, 0.3333, 0.1622], ["Si", 0.6667, 0.6667, 0.1622], ["Si", 0.8333, 0.0, 0.1622], ["Si", 0.6667, 0.1667, 0.1622], ["Si", 0.8333, 0.5, 0.1622], ["Si", 0.0, 0.8333, 0.1622], ["Si", 0.0, 0.3333, 0.1622], ["C", 1.0, 0.5, 0.1756], ["C", 0.1667, 0.8333, 0.1756], ["C", 0.0, 0.0, 0.1756], ["C", 0.1667, 0.3333, 0.1756], ["C", 0.3333, 0.6667, 0.1756], ["C", 0.3333, 0.1667, 0.1756], ["C", 0.5, 0.5, 0.1756], ["C", 0.6667, 0.8333, 0.1756], ["C", 0.5, 1.0, 0.1756], ["C", 0.6667, 0.3333, 0.1756], ["C", 0.8333, 0.6667, 0.1756], ["C", 0.8333, 0.1667, 0.1756], ["Si", 1.0, 0.5, 0.2162], ["Si", 0.1667, 0.8333, 0.2162], ["Si", 0.0, 0.0, 0.2162], ["Si", 0.1667, 0.3333, 0.2162], ["Si", 0.3333, 0.6667, 0.2162], ["Si", 0.3333, 0.1667, 0.2162], ["Si", 0.5, 0.5, 0.2162], ["Si", 0.6667, 0.8333, 0.2162], ["Si", 0.5, 1.0, 0.2162], ["Si", 0.6667, 0.3333, 0.2162], ["Si", 0.8333, 0.6667, 0.2162], ["Si", 0.8333, 0.1667, 0.2162], ["C", 0.1667, 0.6667, 0.2298], ["C", 0.3333, 0.0, 0.2298], ["C", 0.1667, 0.1667, 0.2298], ["C", 0.3333, 0.5, 0.2298], ["C", 0.5, 0.8333, 0.2298], ["C", 0.5, 0.3333, 0.2298], ["C", 0.6667, 0.6667, 0.2298], ["C", 0.8333, 0.0, 0.2298], ["C", 0.6667, 0.1667, 0.2298], ["C", 0.8333, 0.5, 0.2298], ["C", 0.0, 0.8333, 0.2298], ["C", 0.0, 0.3333, 0.2298], ["H", 0.1667, 0.6667, 0.2527], ["H", 0.3333, 0.0, 0.2527], ["H", 0.1667, 0.1667, 0.2527], ["H", 0.3333, 0.5, 0.2527], ["H", 0.5, 0.8333, 0.2527], ["H", 0.5, 0.3333, 0.2527], ["H", 0.6667, 0.6667, 0.2527], ["H", 0.8333, 0.0, 0.2527], ["H", 0.6667, 0.1667, 0.2527], ["H", 0.8333, 0.5, 0.2527], ["H", 0.0, 0.8333, 0.2527], ["H", 0.0, 0.3333, 0.2527], ["N", 0.1511, 0.8093, 0.6215], ["Si", 0.7564, 0.7511, 0.6449], ["O", 0.2784, 0.7714, 0.9202], ["O", 0.0694, 0.3337, 0.8282], ["O", 0.7335, 0.1805, 0.7342], ["O", 0.9551, 0.8967, 0.8452], ["O", 0.7616, 0.1909, 0.8744], ["O", 0.0058, 0.7499, 0.6639], ["O", 0.0077, 0.3427, 0.667], ["O", 0.7962, 0.028, 0.9142], ["O", 0.5091, 0.9199, 0.7267], ["O", 0.8068, 0.8037, 0.9229], ["O", 0.554, 0.0318, 0.7845], ["Si", 0.3183, 0.3208, 0.9493], ["O", 0.4829, 0.5048, 0.8714], ["Si", 0.3441, 0.4407, 0.8932], ["O", 0.7371, 0.9763, 0.7577], ["O", 0.4648, 0.99, 0.6241], ["Si", 0.076, 0.1872, 0.7132], ["O", 0.8237, 0.2058, 0.6252], ["O", 0.3378, 0.5482, 0.9172], ["Si", 0.3777, 0.7031, 0.9307], ["O", 0.2037, 0.4087, 0.8743], ["O", 0.6596, 0.3872, 0.6221], ["Si", 0.1552, 0.3423, 0.6588], ["Si", 0.1868, 0.4766, 0.8447], ["Si", 0.5722, 0.4472, 0.6422], ["O", 0.6683, 0.7072, 0.8364], ["O", 0.4715, 0.4752, 0.6205], ["O", 0.0779, 0.8625, 0.9231], ["O", 0.6163, 0.3201, 0.7163], ["Si", 0.082, 0.9076, 0.8665], ["Si", 0.67, 0.1918, 0.7974], ["O", 0.179, 0.6494, 0.7498], ["Si", 0.2478, 0.3091, 0.7636], ["O", 0.7696, 0.3442, 0.6698], ["O", 0.2109, 0.2179, 0.7338], ["Si", 0.8179, 0.8539, 0.7066], ["O", 0.96, 0.6686, 0.7702], ["Si", 0.0982, 0.9005, 0.6444], ["N", 0.383, 0.0648, 0.9244], ["Si", 0.3209, 0.6309, 0.7515], ["O", 0.8671, 0.189, 0.9668], ["Si", 0.9595, 0.5911, 0.8529], ["O", 0.2895, 0.4771, 0.7632], ["O", 0.9999, 0.2679, 0.7316], ["Si", 0.8406, 0.1132, 0.736], ["Si", 0.8343, 0.7606, 0.8252], ["O", 0.8433, 0.8041, 0.7914], ["Si", 0.8855, 0.3448, 0.6469], ["N", 0.2289, 0.0522, 0.8741], ["Si", 0.8019, 0.1781, 0.9073], ["O", 0.3563, 0.6785, 0.9649], ["O", 0.874, 0.6861, 0.964], ["Si", 0.7251, 0.3255, 0.7411], ["O", 0.4634, 0.7883, 0.6722], ["O", 0.3007, 0.4942, 0.6656], ["O", 0.5419, 0.8045, 0.9189], ["O", 0.4529, 0.7591, 0.7705], ["Si", 0.2405, 0.8921, 0.933], ["O", 0.014, 0.4734, 0.9644], ["O", 0.8281, 0.1988, 0.7961], ["O", 0.0325, 0.9856, 0.6255], ["Si", 0.6064, 0.2777, 0.6829], ["Si", 0.3999, 0.0672, 0.6454], ["O", 0.0198, 0.4548, 0.7847], ["Si", 0.4991, 0.791, 0.706], ["O", 0.355, 0.5585, 0.8306], ["O", 0.6857, 0.8621, 0.9649], ["N", 0.9775, 0.5031, 0.6268], ["O", 0.6752, 0.1847, 0.9242], ["O", 0.647, 0.7892, 0.709], ["Si", 0.681, 0.2778, 0.8628], ["O", 0.0379, 0.7404, 0.8724], ["O", 0.8158, 0.4478, 0.8655], ["Si", 0.5635, 0.4107, 0.7837], ["O", 0.9624, 0.3069, 0.9176], ["Si", 0.0121, 0.5577, 0.7599], ["O", 0.3725, 0.169, 0.622], ["O", 0.3723, 0.64, 0.7187], ["O", 0.315, 0.1847, 0.9667], ["O", 0.6643, 0.5611, 0.7657], ["Si", 0.564, 0.9262, 0.7605], ["Si", 0.0087, 0.3269, 0.9512], ["O", 0.6086, 0.2847, 0.9654], ["O", 0.2018, 0.8532, 0.9666], ["O", 0.1545, 0.3123, 0.6246], ["O", 0.3949, 0.3123, 0.7738], ["O", 0.855, 0.7688, 0.7315], ["Si", 0.5092, 0.5569, 0.8379], ["O", 0.8357, 0.7012, 0.6208], ["Si", 0.9405, 0.8303, 0.9437], ["O", 0.6379, 0.2236, 0.8297], ["Si", 0.0721, 0.665, 0.6448], ["O", 0.6773, 0.8197, 0.6254], ["O", 0.5152, 0.1121, 0.6719], ["O", 0.9909, 0.9712, 0.9649], ["Si", 0.3676, 0.1623, 0.8956], ["O", 0.6541, 0.5975, 0.6599], ["O", 0.2452, 0.0018, 0.6625], ["O", 0.5065, 0.3373, 0.6686], ["Si", 0.3265, 0.6525, 0.657], ["O", 0.8463, 0.8535, 0.6718], ["N", 0.164, 0.326, 0.962], ["Si", 0.7059, 0.8748, 0.9304], ["O", 0.5098, 0.0042, 0.9661], ["O", 0.1002, 0.5695, 0.8469], ["Si", 0.5408, 0.1386, 0.9449], ["O", 0.1835, 0.6562, 0.667], ["O", 0.3375, 0.6661, 0.6226], ["Si", 0.8294, 0.7019, 0.7639], ["O", 0.0952, 0.2344, 0.7819], ["N", 0.9101, 0.0326, 0.7141], ["O", 0.1467, 0.2227, 0.6812], ["N", 0.6577, 0.3177, 0.7758], ["O", 0.8854, 0.6385, 0.8273], ["O", 0.8875, 0.4606, 0.7365], ["N", 0.3393, 0.3008, 0.9127], ["Si", 0.0033, 0.304, 0.7966], ["O", 0.5311, 0.2447, 0.8792], ["O", 0.5401, 0.4512, 0.8168], ["O", 0.4612, 0.4639, 0.9641]]}, "definitions": "The barrier for holes is the channel's valence edge less the insulator's, and that for electrons is the insulator's conduction edge less the channel's. By our own rule, the glass's valence edge passes over one filled level for every 20 anions, which in oxides usually puts it 0.2 to 0.7 eV under the highest, and with nitrogen can put it further. Its conduction edge passes over up to as many empty levels that are spread over fewer than ten atoms.", "run_times": ["r²SCAN and HSE06 on the channel's crystal (8 atoms): 8 s on 16 vCPUs (Intel Xeon).", "melt, quench and vibrations of the glass with PET-MAD, 6 runs (119 atoms): 1,652 to 2,579 s each on 4 vCPUs (AMD EPYC).", "r²SCAN relaxation of the glass in the DFT code, 6 runs (119 atoms): 101 to 241 s each on 16 vCPUs (AMD EPYC, Intel Xeon).", "levels of the glass in the DFT code, once with HSE06 and twice with dielectric-dependent PBE0, 6 runs (119 atoms): 208 to 285 s each on 16 vCPUs (AMD EPYC).", "melt and quench of the insulator on the channel with PET-MAD, 10 runs (290 atoms): 1,496 to 2,733 s each on 16 vCPUs (AMD EPYC).", "r²SCAN relaxation of the stack in the DFT code, 10 runs (386 atoms): 144 to 553 s each on 16 vCPUs (AMD EPYC, Intel Xeon)."]}